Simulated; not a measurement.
{"formula": "Ca3GaN3", "space_group": "P6_3/m", "property": "electric field gradients and quadrupole couplings", "method": {"name": "r²SCAN", "program": "dft", "known_error": "In our tests on 74 crystals, 83 quadrupole couplings of various elements lay typically 10% from the measured ones, and within 25% four times in five, though small ones can be far off."}, "notes": ["The gradients are for atoms at rest. Vzz is the tensor's principal value of largest size. A coupling is the size of eQVzz/h, for the isotope's tabulated quadrupole moment Q (Stone, IAEA, INDC(NDS)-0833, 2021).", "The remaining notes are on the crystal's structure and ground state.", "The gap in r²SCAN is typically 20 to 30% too narrow, by our tests."], "caution": "The crystal's structure or ground state is in some doubt; see the notes after the results.", "values": {"sites": {"Ca": {"Vzz_1e21_V_per_m2": 4.56, "asymmetry": 0.08, "isotope": "43Ca", "quadrupole_coupling_size_MHz": 4.5, "highest_NQR_line_MHz": 0.964}, "Ga": {"Vzz_1e21_V_per_m2": 20.1, "asymmetry": 0.0, "Vzz_axis": "along c", "isotope": "69Ga", "quadrupole_coupling_size_MHz": 83.1, "highest_NQR_line_MHz": 41.6}, "N": {"Vzz_1e21_V_per_m2": 3.84, "asymmetry": 0.58, "isotope": "14N", "quadrupole_coupling_size_MHz": 1.9, "highest_NQR_line_MHz": 1.7}}}, "structure": {"cell": {"a": 7.157, "c": 5.05}, "sites": [["Ca", "6h", 0.3515, 0.069, 0.25], ["Ga", "2c", "1/3", "2/3", 0.25], ["N", "6h", 0.0832, 0.6934, 0.25]], "relaxed_in": "r²SCAN", "starting_structure": "a calculated one from the Materials Project"}, "ground_state": {"method": "r²SCAN", "program": "dft", "energy_above_hull_meV_per_atom": 0, "magnetic_order": "none"}, "notes_on_the_results": {"notes": ["By Löwdin's projections, Ga's p orbital along the axis of Vzz holds 0.58 electrons, and the two across it 0.58 each on average. These counts move charge from anions to cations, so they compare only between sites with like neighbours, and to about 0.03 electron. In our tests an imbalance of under 0.2 electron followed the gradient poorly.", "The remaining notes are on the crystal's structure and ground state.", "Learned potentials relaxed some other structures of this formula and put them higher, and DFT didn't calculate them, so one may still be lower."]}, "run_times": {"this_property": ["r²SCAN single point with electric field gradients (14 atoms, 216 k-points): 7 s on 4 vCPUs (AMD EPYC).", "r²SCAN single point (14 atoms, 216 k-points): 10 s on 4 vCPUs (AMD EPYC).", "Together these used 68 vCPU-seconds."]}}